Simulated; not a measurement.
{"formula": "BaPbSe2", "space_group": "Pmm2", "property": "relaxed structure and formation energy", "method": {"name": "r²SCAN+rVV10", "program": "dft"}, "notes": ["A learned potential took the relaxation's first steps, and DFT finished it. No distortion of lower symmetry was looked for, except any that an order of spins or orbitals brings, so the crystal may be unstable against one.", "The values with spin–orbit coupling rest on a further run, with no atom moved. All the others leave it out. In our tests on four compounds of Pb, formation energies lay 0.12 eV per atom below measured enthalpies on average without the coupling, and 0.03 below with it.", "The hull is built from a list of measured and predicted phases of these elements, in the same method. Most of those were relaxed by a learned potential and then loosely by DFT, which in a few left the potential's cell as it was.", "Without spin–orbit coupling, which lowers free atoms of Tl, Pb, Bi and Po, the cohesive energy is too high.", "A label such as Se1 counts that element's sites, in the structure's order.", "The formation energy is relative to bcc Ba, fcc Pb and trigonal Se.", "Our list of phases has no other structure of this formula, so none was compared.", "Without spin–orbit coupling, the gap in r²SCAN+rVV10 of a compound of Pb, Bi or Po can be far wider than the real one, as it is in PbTe and Bi₂Te₃.", "With spin–orbit coupling a gap in r²SCAN+rVV10 is usually too narrow, so it needn't be nearer the real one than the gap without."], "values": {"formation_energy_eV_per_atom": -1.507, "energy_above_hull_meV_per_atom": 25, "cohesive_energy_eV_per_atom": 4.19, "band_gap_eV": 1.41, "gap_is_direct": true, "least_direct_gap_eV": 1.41, "density_g_per_cm3": 6.33, "volume_Å3_per_atom": 32.93, "magnetic_order": "none", "formation_energy_with_spin_orbit_eV_per_atom": -1.458, "band_gap_with_spin_orbit_eV": 0.7, "least_direct_gap_with_spin_orbit_eV": 0.7, "dimensions_of_bonding": 3, "is_polar": true, "nearest_neighbours_Å": {"Pb–Se": 2.97, "Ba–Se": 3.2}, "neighbours": {"Ba": "6 Se (2 at 3.20, 2 at 3.21 and 2 at 3.22 Å) [BaSe₆ octahedron, angles 87 to 93°]", "Pb": "6 Se (2 at 2.97, 2 at 3.19 and 2 at 3.48 Å) [PbSe₆ octahedron, uneven bonds, angles 81 to 98°]", "Se1": "4 Pb (2 at 2.97 and 2 at 3.48 Å) and 2 Ba at 3.20 Å", "Se2": "2 Pb at 3.19 Å and 4 Ba (2 at 3.21 and 2 at 3.22 Å)"}, "lowest_mixture_of_other_formulas": [{"formula": "BaSe", "space_group": "Fm-3m", "share_of_atoms": 0.5, "formation_energy_eV_per_atom": -2.395, "structure_is_from": "the Materials Project"}, {"formula": "PbSe", "space_group": "Fm-3m", "share_of_atoms": 0.5, "formation_energy_eV_per_atom": -0.669, "structure_is_from": "the Materials Project"}], "energy_above_that_mixture_meV_per_atom": 25}, "structure": {"cell": {"a": 4.498, "b": 6.378, "c": 4.591}, "sites": [["Ba", "1a", 0, 0, 0], ["Pb", "1d", 0.5, 0.5, 0.4778], ["Se", "1b", 0, 0.5, 0.0553], ["Se", "1c", 0.5, 0, 0.4985]], "relaxed_in": "r²SCAN+rVV10", "before_relaxation": {"source": "a calculated one from the Alexandria database", "space_group": "Pmm2", "cell": {"a": 4.545, "b": 6.448, "c": 4.683}, "sites": [["Ba", "1a", 0, 0, 0], ["Pb", "1d", 0.5, 0.5, 0.4681], ["Se", "1b", 0, 0.5, 0.0566], ["Se", "1c", 0.5, 0, 0.4979]]}}, "notes_on_the_results": {"notes": ["Through its 6 Se, Ba shares edges with 4 Ba and 8 Pb, and corners with 6 Ba (Ba–Se–Ba 171 to 180°). Through its 6 Se, Pb shares edges with 8 Ba and 4 Pb, and corners with 6 Pb (Pb–Se–Pb 171 to 177°).", "The relaxed crystal is itself among the listed phases, one from Alexandria.", "No moments survive from a start with parallel spins.", "The band gap is direct, at the zone-boundary point k = (0, 0.5, 0.5). Here k is in the reciprocal axes of the conventional cell."], "on_the_method": {"known_error": "On compounds with a large volume per atom in our tests, it missed measured formation enthalpies by 0.06 eV per atom and volumes by 1.7% on average. Its competing phases and elements may have used any of our builds. Put on one zero, their energies agreed within 0.13 meV per atom in nine of ten, but about one magnetic run in fifty ended in another state."}}, "run_times": {"relaxation_and_ground_state": ["The learned potential PET-MAD, first guess at the structure, which DFT may not use (4 atoms): 15 s on 4 vCPUs (AMD EPYC).", "r²SCAN+rVV10 single point, 3 runs (4 atoms): from 4 s (54 k-points) to 14 s (280 k-points) on 4 vCPUs (AMD EPYC), summing to 25 s.", "r²SCAN+rVV10 relaxation (4 atoms, 72 k-points, 5 steps): 9 s on 4 vCPUs (AMD EPYC).", "r²SCAN+rVV10 single point with band energies, 2 runs (4 atoms, 72 k-points): 5 s (bands at 22 k-points) and 8 s (bands at 108 k-points) on 4 vCPUs (AMD EPYC).", "r²SCAN+rVV10+SOC single point with band energies (4 atoms, 54 k-points, bands at 10 k-points): 8 s on 4 vCPUs (AMD EPYC).", "r²SCAN+rVV10+SOC single point with band energies (4 atoms, 54 k-points, with a search for the band edges over many further k-points): 12 s on 16 vCPUs (Intel Xeon).", "Together these used 7.9 vCPU-minutes."]}}